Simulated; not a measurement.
{"fragment": "cyclo[CH2CH2CH2CH2CHCH]", "formula": "C6H10", "face": "Mo(111)", "about": "Part of a network of reactions for the thermal atomic layer deposition of Mo on itself. The slab was cut from the crystal at rev-vdW-DF2's lattice (a = 3.149 Å), and is 9.7 Å thick, with its lowest 50% of atoms held. In rev-vdW-DF2 its surface energy is 8% above that of the lowest face that was tried, (110). In rev-vdW-DF2's tests of this slab with Cl, CO and an adatom, a finer k-mesh than the energies' moved an energy of adsorption by up to 0.03 eV (1.5%), a wider cell (where the site was the same) by 0.010 eV (0.6%), and more held layers by 0.06 eV (3.7%), where the percentages are of those energies' mean size.", "method": "Plane-wave PAW DFT. rev-vdW-DF2 made the structures and vibrations, from starts that learned potentials proposed, and r²SCAN+rVV10, optB88-vdW and RPBE are single points on those structures. optB88-vdW is close kin to rev-vdW-DF2, so their agreement shows little, and RPBE has no dispersion, so it binds large fragments too weakly. A star marks what is adsorbed. Each fragment is alone in its cell on a clean face, where a film that grows is crowded and rough. Energies are electronic, with no zero-point energy unless they say so. The slab is Mo84, with its lowest 42 atoms held, in a cell of 1.20 nm² by 27.5 Å, with a dipole correction. Its k-mesh is 2×2 shifted for structures and 3×3 shifted for energies, which are extrapolated from a Gaussian smearing of 0.2 eV. Each energy had a search for lower electronic states. rev-vdW-DF2's also tested for a magnet, and the other methods have spin only where it found one. Free molecules and solids were relaxed in rev-vdW-DF2 too, in cells and meshes of their own, and each method has one cutoff for them and the slab. Atoms count as bonded within 1.22 times the sum of their covalent radii plus 0.1 Å, and hollows of different stacking aren't told apart. Wavenumbers are with the slab held still, so by the reduced mass the stretch of a bond to one of its atoms is too low, by up to about half where that atom is much the lighter.", "search": "The learned potential PET-MAD relaxed 112 starts, which were made by docking it at random sites. It then tried 96 changes to the lowest. Another learned potential relaxed 144 more starts. DFT relaxed 5 of the proposed structures.", "known_errors": ["Against 9 binding energies of H, O and small molecules on Ru, Rh and Ir, derived from measurements, the mean absolute error was 0.33 eV (29% of the mean size) in rev-vdW-DF2, 0.49 (43%) in r²SCAN+rVV10, 0.33 (29%) in optB88-vdW and 0.29 (25%) in RPBE. In rev-vdW-DF2, all of them were too strong. RPBE's error is mostly that of NH₃ and two alkanes, which it binds too weakly or not at all. In rev-vdW-DF2, 7 differences between them of over 0.2 eV (0.61 on average) were 25% off, and 100% had the right sign. So rev-vdW-DF2 missed our pass mark (0.2 eV and 25%, with differences under 50% off and 85% right in sign). Trends between faces are barely tested. No measured case had a halogen, a precursor or a large ligand, or was on Mo or a compound.", "A random 75 early fragments were searched again, about three times as hard and from another seed. In rev-vdW-DF2 that found a state over 0.1 eV lower (3% of a mean formation energy) in 6 of them, by at most 0.8 eV. The larger ones among them had had about 50 to 65 starts on PET-MAD, where later ones have 112."], "adsorption_energy_eV": {"reaction": "cyclo[CH2CH2CH2CH2CHCH](g) → cyclo[CH2CH2CH2CH2CHCH]*", "rev-vdW-DF2": -1.61, "r²SCAN+rVV10": -1.91, "optB88-vdW": -1.52, "RPBE": -0.1, "range": "1.81 eV, 141% of their mean size (0.39 eV without RPBE)", "signs": "agree"}, "formation_energy_eV": {"reaction": "6 CH4(g) → cyclo[CH2CH2CH2CH2CHCH]* + 7 H2(g)", "rev-vdW-DF2": 3.62, "r²SCAN+rVV10": 4.0, "optB88-vdW": 3.69, "RPBE": 5.93, "range": "2.31 eV, 54% of their mean size (0.38 eV without RPBE)", "signs": "agree"}, "desorption": {"about": "Whole, by detailed balance with an ideal gas, assuming that every collision sticks with no barrier, on 15 sites a nm². It may react sooner. The adsorbate's atoms vibrate harmonically on a rigid slab, with imaginary modes and those under 50 cm⁻¹ raised to that, which understates the entropy of what is loosely bound.", "°C": [200, 300, 400], "rev-vdW-DF2_zero_point_change_on_adsorbing_eV": -0.08, "free_energy_of_adsorption_at_10_Pa_eV": {"rev-vdW-DF2": [-0.32, -0.04, 0.24], "r²SCAN+rVV10": [-0.63, -0.35, -0.07], "optB88-vdW": [-0.23, 0.05, 0.33]}, "log10_rate_constant_per_s": {"rev-vdW-DF2": [0.5, 3.6, 5.7], "r²SCAN+rVV10": [-2.7, 0.9, 3.4], "optB88-vdW": [1.4, 4.3, 6.3], "range": [4.1, 3.4, 2.9]}, "unbound_at_this_structure_or_too_weakly_bound_for_a_rate_in": ["RPBE"]}, "in_rev-vdW-DF2": {"bonded": "C to 2 Mo (×2); H to 1 Mo (×4)", "bonds_to_the_slab_Å": {"C1–Mo(s)": [2.29, 2.35], "H2–Mo(s)": [2.11], "C3–Mo(s)": [2.29, 2.35], "H4–Mo(s)": [2.1], "H10–Mo(s)": [2.11], "H13–Mo(s)": [2.11]}, "own_bonds_Å": {"C1–H2": 1.14, "C1–C3": 1.49, "C3–H4": 1.14, "C3–C5": 1.53, "C5–C8": 1.53, "C8–C11": 1.55, "C1–C14": 1.53, "C11–C14": 1.53}, "bader_charge_e": -0.77, "bader_charges_e": {"C1": -0.34, "C3": -0.34, "C5": 0.05, "C8": -0.0, "C11": -0.0, "C14": 0.05}, "work_function_eV": {"clean": 4.27, "with_it": 3.58}, "d_band_centre_of_the_bonded_atoms_when_clean_eV": -0.12, "largest_move_of_a_slab_atom_Å": 0.19, "wavenumbers_cm-1": "82 92 144 155 227 240 276 341 437 484 508 615 726 787 826 855 900 903 983 1001 1030 1083 1098 1103 1138 1155 1194 1216 1234 1250 1278 1279 1304 1326 1410 1426 1478 1482 2501 2508 2526 2552 2876 2882 2917 2919 2956 2972", "poses_and_their_eV_above_it_on_the_structures_mesh": [["C to 2 Mo (×2); H to 1 Mo (×4)", 0.0], ["C to 2 Mo (×2); H to 1 Mo", 0.04], ["C to 2 Mo (×2); H to 1 Mo (×2)", 0.09], ["C to 2 Mo (×2); C to 1 Mo (×2); H to 1 Mo (×2)", 0.16]], "structure_Å": "C1 0.00 0.00 1.62; H2 -0.43 -1.05 1.76; C3 -1.12 0.98 1.62; H4 -2.10 0.41 1.77; C5 -0.99 2.10 2.64; H6 -1.77 2.87 2.48; H7 -1.16 1.69 3.65; C8 0.39 2.76 2.60; H9 0.50 3.46 3.44; H10 0.36 3.47 1.72; C11 1.56 1.74 2.59; H12 2.24 1.95 3.43; H13 2.26 1.81 1.70; C14 1.09 0.29 2.64; H15 0.70 0.07 3.66; H16 1.96 -0.38 2.49; Mo(s) -0.18 0.92 -0.54; Mo(s) 0.72 -1.52 0.06; Mo(s) -2.73 1.47 0.06; Mo(s) 1.60 2.98 0.07"}, "run_times": ["a search for a fragment's poses with the learned potential PET-MAD (100 atoms): 785 s on 16 vCPUs (Intel Xeon).", "relaxations with a learned potential, and not DFT (100 atoms): 19 s on one shared H100.", "rev-vdW-DF2 relaxation of a slab, 6 runs (84 to 100 atoms): 71 to 484 s each on 16 vCPUs (AMD EPYC, Intel Xeon).", "rev-vdW-DF2 single point on a slab, with a search for lower electronic states, 3 runs (84 to 100 atoms): 73 to 1,683 s each on 16 vCPUs (AMD EPYC, Intel Xeon).", "r²SCAN+rVV10 single point on a slab, with a search for lower electronic states, 2 runs (84 to 100 atoms): 220 to 273 s each on 16 vCPUs (AMD EPYC).", "optB88-vdW single point on a slab, with a search for lower electronic states, 2 runs (84 to 100 atoms): 70 to 108 s each on 16 vCPUs (AMD EPYC).", "RPBE single point on a slab, with a search for lower electronic states, 2 runs (84 to 100 atoms): 79 to 80 s each on 16 vCPUs (AMD EPYC).", "rev-vdW-DF2 force constants of an adsorbate by finite differences in the DFT code, 3 runs (100 atoms): 841 to 4,333 s each on 16 vCPUs (AMD EPYC, Intel Xeon)."]}